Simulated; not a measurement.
{"formula": "GeAsSe", "space_group": "C2/m", "property": "point defect", "of": {"defect": "Br on Se's site"}, "method": {"name": "HSE06 supercell at one k-point, with the atoms held where r²SCAN+rVV10 left them after a search in PBEsol, and corrected for its size", "program": "VASP 6.6.1, with our DFT code for the band gap and the permittivities, our DFT code for the step to the valence-band top, and pydefect 0.10.1 for the correction", "known_error": "Twenty donors' levels were 0.13 eV from measured ones on average, but the eight deeper than 0.1 eV were 0.3 off and the worst 1.2. Any check of this hybrid's levels against measurement, here or in the notes, used r²SCAN's step from the supercell's highest filled level to the valence-band top. None was repeated with the hybrid's own step, which is used here. That step is calculated in our DFT code, and is taken to be the same in VASP."}, "notes": ["Charges from +1 to −1 were calculated, in a supercell of 48 atoms whose images lie 10.2 Å apart. There, at one mean-value k-point, away from Γ, VASP relaxed nine defect structures with PBEsol, and then, with r²SCAN+rVV10, the best at each charge that the defect held. A relaxation stops, often at its first step in the second functional, once it is predicted to gain under 4 meV more in the first or 8 meV in the second, and that gain is counted. One that runs out of steps may have up to 50 meV left. The size correction (after Kumagai and Oba) uses a static permittivity of 8.3 to 14.9 by axis.", "Only the nearest neighbours are listed, so longer bonds may be left out."], "caution": "Some of these results are doubtful; see the notes after them.", "values": {"host_band_gap_eV": 1.08, "stable_charges": [1, 0, -1], "transition_levels": [{"charges": "+1/0", "above_valence_band_eV": 0.78, "below_conduction_band_eV": 0.3}, {"charges": "0/-1", "above_valence_band_eV": 0.79, "below_conduction_band_eV": 0.29}]}, "structure": {"cell": {"a": 11.511, "b": 3.84, "c": 6.773, "beta": 93.78}, "sites": [["Ge", "4i", 0.0514, 0, 0.2916], ["As", "4i", 0.4003, 0, 0.9192], ["Se", "4i", 0.1454, 0, 0.6151]], "relaxed_in": "r²SCAN+rVV10", "starting_structure": "a calculated one from the Alexandria database"}, "ground_state": {"method": "r²SCAN+rVV10", "program": "our DFT code", "energy_above_hull_meV_per_atom": 59, "magnetic_order": "none"}, "notes_on_the_results": {"notes": ["VASP then ran HSE06 on three of the defect's structures and on the perfect cell, with the atoms held. Those are the states that were stable in r²SCAN or might become so, and the hybrid hasn't tested any other charge. The valence-band top is the perfect cell's highest level, moved by HSE06's own step from its k-point to the true top, and the gap of 1.1 eV is HSE06's by our DFT code. The step from the perfect cell's highest filled level to the valence-band top is 0.11 eV, by two HSE06 runs in our DFT code on r²SCAN+rVV10's structures: the perfect supercell at its one k-point, and the crystal's own cell on a k-mesh. Having only one k-point shifts that level, usually downwards through the exact exchange, and counting the step from it cancels that error.", "As the Fermi level rises through the gap, the defect's charge goes from +1 to 0, then −1. (+1/0) lies 0.78 eV above the valence-band top and 0.30 eV below the conduction-band bottom. (0/−1) lies 0.79 eV above the valence-band top and 0.29 eV below the conduction-band bottom.", "Counting from the valence-band top, the study from r²SCAN+rVV10's energies, in the same gap, has (+1/−1) at 0.68 eV.", "At a charge of +1, it has 2 Ge at 2.51 to 2.54 Å, where Se had 2 Ge at 2.38 Å. At a charge of 0, with one unpaired electron and 62% of the atoms' spin on five Ge, two As and one Se, it has 2 Ge at 2.55 Å, where Se had 2 Ge at 2.38 Å. At a charge of −1, it has 1 Ge at 2.37 Å, where Se had 2 Ge at 2.38 Å (of which 1 Ge is now 3.86 Å away), and one Ge atom has moved 1.6 Å away from the defect's site.", "The charge 0 is stable by only 0.01 eV, which is within this method's error, so it may not be stable at all.", "The remaining notes are on the crystal's structure and ground state.", "The crystal lies 59 meV per atom above another structure of this formula, a measured one (COD 1524563) in space group Pnna.", "At its size, the gap in r²SCAN+rVV10 is typically 20 to 40% too narrow, by our tests, and can be under half the real one."]}, "run_times": {"this_property": ["Our DFT code, r²SCAN single point, 2 runs (6 atoms): 5 s (60 k-points) and 12 s (288 k-points) on 4 vCPUs (AMD EPYC).", "Our DFT code, r²SCAN single point with band energies (6 atoms, 162 k-points, bands at 235 k-points): 8 s on 16 vCPUs (AMD EPYC).", "Our DFT code, r²SCAN single point with band energies, 3 runs (6 atoms): from 8 s (162 k-points, bands at 15 k-points) to 12 s (162 k-points, bands at 50 k-points) on 4 vCPUs (AMD EPYC), summing to 30 s.", "Our DFT code, HSE06 single point with band energies (6 atoms, 108 k-points, bands at 6 k-points): 99 s on 16 vCPUs (AMD EPYC).", "Our DFT code, r²SCAN DFPT Γ-point phonons, permittivity and Born charges with their ground state (6 atoms, 288 k-points, further k-points of its own for the field's response): 87 s on 16 vCPUs (AMD EPYC).", "pydefect, finite-size charge corrections, 10 runs: 2 to 3 s each on 4 vCPUs (AMD EPYC), summing to 27 s.", "Our DFT code, HSE06 single point of the perfect supercell for the step to the valence-band top (48 atoms, 1 k-point): 24 s on 16 vCPUs (Intel Xeon).", "Our DFT code, HSE06 single point with band edges for the step to the valence-band top (6 atoms, 140 k-points): 25 s on 16 vCPUs (Intel Xeon).", "Its runs, timed or not, include those on the perfect crystal, and the semilocal search for the defect's structures."]}}